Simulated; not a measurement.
{"formula": "BaMgCu2Si2", "space_group": "P-3m1", "property": "orbital make-up of the electronic states", "method": {"name": "r²SCAN, with Löwdin's projections of the states", "program": "our DFT code", "known_error": "In our tests on 61 crystals, our DFT code and VASP agreed within 0.05 eV on a centre and 1 point on a share nine times in ten, but another choice of orbitals often changes a share by 10 to 60% of itself, and typically moves a centre by 0.1 eV, or by 0.3 for an early metal's d and 0.7 for a metal's p."}, "notes": ["Our DFT code projects the states on free atoms' orbitals, made orthogonal by Löwdin's method, and our own script averages over energy, so counts and shares are approximate.", "A shell's centre is the mean energy of the middle 80% of its filled states, over all its element's atoms, and its marks are the means around their 10% and 90% points. Its count includes its share of the bonds, so a formally empty shell has one too.", "Energies are from the Fermi level, and states are counted down to −12 eV, or −17 for Ba 5p and Si 3p. A shell may have gaps between its marks, so its centre is a mean and needn't be a level. Weight in a distant band can pull a mark far out, and the centre too.", "Densities of states are of both spins, and are converged to about 5%, except beside narrow peaks and in dips. Those at the Fermi level are averaged over about 0.1 eV, so beside a steep edge they take in its tail.", "The rest of the states lies in shells that aren't named, such as most elements' outer s, or in no orbital, as between the atoms. Most metals' empty p shells aren't projected on, so their neighbours' counts and shares take in part of that weight.", "The empty d shell of Ba is projected on for the shares, and not for the counts.", "The d shell of Ba is wide enough to take in part of the neighbours' states, so its weight at the Fermi level can be too high.", "These states are calculated without spin–orbit coupling, which would split Ba 5p."], "values": {"filled_shells": {"Ba 5p": {"electrons_per_atom": 6.0, "centre_eV": -13.49, "lower_mark_eV": -13.8, "upper_mark_eV": -12.8}, "Cu 3d": {"electrons_per_atom": 9.7, "centre_eV": -3.53, "lower_mark_eV": -4.4, "upper_mark_eV": -2.6}, "Si 3p": {"electrons_per_atom": 3.8, "centre_eV": -2.64, "lower_mark_eV": -5.6, "upper_mark_eV": -0.4}}, "states_at_the_fermi_level_per_eV_per_atom": 0.48, "mean_states_per_eV_per_atom_in_ranges_from_the_fermi_level": {"−1.5 to 0 eV": 0.44, "−0.3 to 0 eV": 0.51, "0 to 0.3 eV": 0.4, "0 to 1.5 eV": 0.29}, "shares_at_the_fermi_level_percent": {"Si 3p": 51, "Ba 5d": 26, "Cu 3d": 10, "the rest": 13}, "states_at_the_fermi_level_per_eV_per_atom_of_its_element": {"Ba 5d": 0.74, "Cu 3d": 0.15, "Si 3p": 0.74}}, "structure": {"cell": {"a": 4.189, "c": 7.712}, "sites": [["Ba", "1a", 0, 0, 0], ["Mg", "1b", 0, 0, 0.5], ["Cu", "2d", "1/3", "2/3", 0.3487], ["Si", "2d", "1/3", "2/3", 0.6919]], "relaxed_in": "r²SCAN", "starting_structure": "a calculated one from the Alexandria database"}, "ground_state": {"method": "r²SCAN", "program": "our DFT code", "energy_above_hull_meV_per_atom": 77, "magnetic_order": "none"}, "notes_on_the_results": {"notes": ["Within 1.5 eV of the Fermi level the density of states, per eV and atom and averaged over about 0.1 eV, is highest (0.59) at the lower end of that range. Within 1.5 eV of the Fermi level it is lowest (0.21) at +0.80 eV."]}, "run_times": {"this_property": ["Our DFT code, r²SCAN single point with density of states, 2 runs (6 atoms, 500 k-points, 2,916-point k-mesh for the density of states): 10 to 11 s each on 16 vCPUs (AMD EPYC).", "Of these, the runs added for the analysis of the shells (methods run: r²SCAN) used 2.7 vCPU-minutes.", "Of these, the runs added for the analysis of the Fermi level (methods run: r²SCAN) used 2.9 vCPU-minutes.", "A calculation may also rest on runs that weren't added for it."]}}